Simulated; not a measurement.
{"series": "WCl5* → WCl4* + Cl* on tetragonal WSi₂(112)", "what_changes": "the layer that covers the face", "about": "These values are gathered from the members' own records, and the series may have further members that aren't given here. A pair of members is compared in the methods that have both. The methods disagree on it if two put it in opposite orders, each by more than any stated margin, and it's otherwise too close to tell if one is within that margin. Signs are counted likewise. A percentage is null where the mean size is within the margin. Agreement between methods doesn't show that they're right.", "quantities": [{"quantity": "the top above the free molecule, in eV", "methods_and_checks": ["Plane-wave PAW DFT. rev-vdW-DF2 made the structures and vibrations, from starts that learned potentials proposed, and r²SCAN+rVV10, optB88-vdW and RPBE are single points on those structures. optB88-vdW is close kin to rev-vdW-DF2, so their agreement shows little. RPBE has no dispersion, so it binds large fragments too weakly, to the slab and to each other. A star marks what is adsorbed. Energies are electronic, with no zero-point energy unless they say so. PET-MAD ran with D3 dispersion. A covered cell keeps its whole layer, and no barrier to getting through that is counted. Against 15 barriers of small molecules on Ru, Rh, Ir and NiAl, derived from measurements (three are those of functionals that match molecular beams, one of them RPBE), the mean absolute error was 0.41 eV (46% of the mean size) in rev-vdW-DF2, 0.50 (55%) in r²SCAN+rVV10, 0.35 (39%) in optB88-vdW and 0.16 (18%) in RPBE. On average rev-vdW-DF2 put the 7 from the gas 0.56 eV (77%) too low, the 5 splittings on the surface 0.29 eV (31%) too low and the 3 recombinations 0.28 eV (22%) too high. In rev-vdW-DF2, 29 differences between them of over 0.2 eV (0.87 on average) were 58% off, and 86% had the right sign. So rev-vdW-DF2 missed our pass mark (0.2 eV and 25%, with differences under 50% off and 85% right in sign). RPBE met it. Trends between faces are barely tested. No measured case had a halogen, a precursor or a large ligand, or was on Mo or a silicide. That check is of clean faces. Among spectators only two values were checked, water's binding among O on Ru and CO's barrier to burning among O on Rh (with 0.44 of a layer, against the measured 0.5), and the mean absolute error was 0.18 eV (20% of the mean size) in rev-vdW-DF2, 0.33 (37%) in r²SCAN+rVV10, 0.18 (21%) in optB88-vdW and 0.27 (30%) in RPBE. These are too few for a pass."], "members": [{"member": "none", "rev-vdW-DF2": -2.8, "r²SCAN+rVV10": -3.12, "optB88-vdW": -2.8, "RPBE": -1.35}, {"member": "N(CH3)2*, 4 in the cell, or 3.2 a nm²", "note": "On the lowest proposed path DFT couldn't converge this step's saddle, so the barrier is only an estimate, which may be too high or too low. Its own record lists doubts.", "rev-vdW-DF2": -1.83, "r²SCAN+rVV10": -1.91, "optB88-vdW": -1.92, "RPBE": 0.93}, {"member": "CH3*, 6 in the cell, or 4.8 a nm²", "note": "Its own record lists doubts. ", "rev-vdW-DF2": 0.17, "r²SCAN+rVV10": 0.26, "optB88-vdW": -0.08, "RPBE": 2.5}, {"member": "I*, 7 in the cell, or 5.6 a nm²", "note": "Its own record lists doubts. ", "rev-vdW-DF2": -0.3, "r²SCAN+rVV10": -0.45, "optB88-vdW": -0.42, "RPBE": 1.22}, {"member": "Cl*, 8 in the cell, or 6.4 a nm²", "note": "Its own record lists doubts. ", "r²SCAN+rVV10": 0.56, "optB88-vdW": 0.3, "RPBE": 3.15}, {"member": "H*, 9 in the cell, or 7.2 a nm²", "note": "Its own record lists doubts. ", "rev-vdW-DF2": -1.27, "r²SCAN+rVV10": -1.25, "optB88-vdW": -1.26, "RPBE": 0.6}, {"member": "Si*, 18 in the cell, or 14.5 a nm²", "note": "Its own record lists doubts.", "rev-vdW-DF2": -2.65, "r²SCAN+rVV10": -2.98, "optB88-vdW": -2.75, "RPBE": -1.19}, {"member": "W*, 23 in the cell, or 18.5 a nm²", "note": "The saddle's mode hardly changes the reacting W–Cl distance, so it's mainly another motion, such as a turn, a slide or an approach to the slab. Its own record lists doubts.", "rev-vdW-DF2": -7.96, "r²SCAN+rVV10": -8.79, "optB88-vdW": -7.82, "RPBE": -5.93}]}]}